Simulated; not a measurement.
{"formula": "K2PmYS4", "space_group": "P2/m", "property": "band gap", "method": {"name": "HSE06, without phonons or spin–orbit coupling", "program": "our DFT code", "known_error": "In our tests on six semiconductors with 4f electrons in the core, HSE06's gap was narrower than the measured one, mostly an edge of absorption, by 0.35 eV on average and by up to 0.6."}, "notes": ["Real 4f levels can lie within the gap, and absorb light below it.", "Coordinates of k are in the reciprocal axes of the conventional cell.", "The remaining notes are on the crystal's structure and ground state.", "Pm is calculated as trivalent, with its 4f electrons held in the core, so their moment and levels are left out. Its PAW file is pslibrary's, regenerated with an added f projector that was set by agreement with VASP."], "values": {"band_gap_eV": 3.18, "gap_type": "direct", "valence_top_at": "Γ", "conduction_bottom_at": "Γ", "least_direct_gap_eV": 3.18}, "structure": {"cell": {"a": 7.073, "b": 4.083, "c": 7.649, "beta": 107.95}, "sites": [["K", "1a", 0, 0, 0], ["K", "1e", 0.5, 0.5, 0], ["Pm", "1f", 0, 0.5, 0.5], ["Y", "1g", 0.5, 0, 0.5], ["S", "2m", 0.2421, 0, 0.7083], ["S", "2n", 0.2705, 0.5, 0.2944]], "relaxed_in": "r²SCAN+rVV10", "starting_structure": "a calculated one from the Alexandria database"}, "ground_state": {"method": "r²SCAN+rVV10", "program": "our DFT code", "energy_above_hull_meV_per_atom": 3, "band_gap_eV": 2.58, "magnetic_order_without_4f_moments": "none"}, "notes_on_the_results": {"notes": ["The conduction bands are as low at the zone-boundary point k = (0.5, 0.5, −0.5), to within 0.01 eV."]}, "run_times": {"this_property": ["Our DFT code, HSE06 single point with band energies (8 atoms, 50 k-points, bands at 5 k-points): 53 s on 16 vCPUs (Intel Xeon)."]}}